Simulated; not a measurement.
{"formula": "Ca2Pd4SnSi3", "space_group": "P-4m2", "property": "plasma frequency and Fermi velocity", "method": {"name": "r²SCAN", "program": "The DFT code and BoltzTraP2 26.3.1", "known_error": "In our tests on 28 metals, its plasma frequencies missed the measured ones by 13% in the median and were mostly too high, most of all in the magnets Fe and FeSn, at 1.7 and 2.6 times the measured."}, "notes": ["BoltzTraP2 interpolated the bands from 720 irreducible k-points. The sums over the Fermi surface are at 300 K, without spin–orbit coupling. The plasma frequency is Drude's, unscreened. All electrons are taken to have one mean free path λ, which isn't calculated. Correlations that make electrons heavier are left out."], "values": {"plasma_frequency_eV": 5.12, "rms_fermi_velocity_1e5_m_per_s": 6.76, "resistivity_times_mean_free_path_1e-16_ohm_m2": 13.0, "lowest_plasma_frequency_eV": 3.19, "highest_plasma_frequency_eV": 5.85, "resistivity_times_mean_free_path_along_best_axis_1e-16_ohm_m2": 9.78, "resistivity_times_mean_free_path_along_worst_axis_1e-16_ohm_m2": 38.4}, "structure": {"cell": {"a": 4.226, "c": 10.391}, "sites": [["Ca", "2g", 0, 0.5, 0.2414], ["Pd", "1a", 0, 0, 0], ["Pd", "1b", 0.5, 0.5, 0], ["Pd", "2g", 0, 0.5, 0.6503], ["Sn", "1c", 0.5, 0.5, 0.5], ["Si", "1d", 0, 0, 0.5], ["Si", "2g", 0, 0.5, 0.8805]], "relaxed_in": "r²SCAN", "starting_structure": "a calculated one from the Alexandria database"}, "ground_state": {"method": "r²SCAN", "program": "dft", "energy_above_hull_meV_per_atom": 60, "magnetic_order": "none"}, "notes_on_the_results": {"notes": ["The plasma frequency is 5.85 eV in the ab plane and 3.19 along c, with a root mean square of 5.12. On their own k-mesh, these sums have 0.41 states per eV and atom at the Fermi level.", "The resistivity times λ is 9.78 × 10⁻¹⁶ Ω m² in the ab plane and 38.4 along c, with a harmonic mean of 13.0."]}, "run_times": {"this_property": ["r²SCAN single point with band energies (10 atoms, 256 k-points, bands at 50 k-points): 23 s on 4 vCPUs (AMD EPYC).", "r²SCAN single point with band energies, 6 runs (10 atoms, 256 k-points): from 13 s (bands at 276 k-points) to 33 s (bands at 320 k-points) on 16 vCPUs (AMD EPYC), summing to 2.3 min.", "BoltzTraP2, band interpolation and Boltzmann transport, 4 runs (10 atoms, 7 bands): from 5 s (50 irreducible k-points) to 10 s (720 irreducible k-points) on 4 vCPUs (AMD EPYC), summing to 30 s.", "Together these used 41 vCPU-minutes."]}}